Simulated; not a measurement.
{"formula": "La6Co2Sb", "space_group": "Immm", "property": "Mössbauer parameters", "of": {"nucleus": "121Sb"}, "method": {"name": "r²SCAN", "program": "dft", "known_error": "In our tests its isomer shifts missed 16 measured ones by 0.5 mm/s on average, and its quadrupole couplings missed 83 measured ones of various elements, three of them Sb's, by 10% in the median."}, "notes": ["The parameters are for atoms at rest. Velocities are for the γ ray of 37.13 keV. The coupling is eQVzz, for the ground level's tabulated quadrupole moment Q of −543 mb (Stone, IAEA, INDC(NDS)-0833, 2021). A site's number counts its element's sites in the structure's order.", "The isomer shift is against InSb, from the density at the nucleus by a straight line that is fitted to the measured shifts of 16 sites. In our tests that line put InSb itself at +0.47 mm/s, and not at zero. How well it ranks similar crystals hasn't been tested.", "Spin–orbit coupling is left out, which can move the gradients at and beside Sb. In our tests it moved some heavy elements' by next to nothing, and Bi's in Bi₂Se₃ by over half.", "Where the asymmetry is near 1, the signs and Vzz's axis say little.", "The remaining notes are on the crystal's structure and ground state.", "r²SCAN puts the magnetic metals Cr, Fe and Co too low in energy beside many of their compounds, so one that has been made can seem unstable, most of all where that element is among its competing phases."], "caution": "The crystal's structure or ground state is in some doubt; see the notes after the results.", "structure": {"cell": {"a": 9.336, "b": 10.431, "c": 10.923}, "sites": [["La", "8l", 0, 0.2005, 0.277], ["La", "8m", 0.3053, 0, 0.3262], ["La", "8n", 0.1927, 0.1734, 0], ["Co", "4g", 0, 0.3646, 0], ["Co", "4i", 0, 0, 0.1404], ["Sb", "2b", 0, 0.5, 0.5], ["Sb", "2c", 0.5, 0.5, 0]], "relaxed_in": "r²SCAN", "starting_structure": "a calculated one from the Alexandria database"}, "values": {"sites": {"Sb1": {"isomer_shift_mm_per_s": 0.68, "quadrupole_coupling_mm_per_s": 7.22, "Vzz_1e21_V_per_m2": -16.5, "asymmetry": 0.88, "Vzz_axis": "along a"}, "Sb2": {"isomer_shift_mm_per_s": 1.17, "quadrupole_coupling_mm_per_s": 6.53, "Vzz_1e21_V_per_m2": -14.9, "asymmetry": 0.5, "Vzz_axis": "along c"}}, "mean_isomer_shift_mm_per_s": 0.93}, "ground_state": {"method": "r²SCAN", "program": "dft", "energy_above_hull_meV_per_atom": 127, "magnetic_order": "none"}, "notes_on_the_results": {"notes": ["By Löwdin's projections, Sb1's valence shell holds 1.62 s and 3.82 p electrons, of which the p orbital along the axis of Vzz holds 1.29 electrons, and the two across it 1.27 each on average; Sb2's valence shell holds 1.50 s and 3.73 p electrons, of which the p orbital along the axis of Vzz holds 1.25 electrons, and the two across it 1.24 each on average. These counts move charge from anions to cations, so they compare only between sites with like neighbours, and to about 0.03 electron. In our tests an imbalance of under 0.2 electron followed the gradient poorly. In a few test crystals an s electron was worth about −19 mm/s of shift, and a p electron +1.", "The remaining notes are on the crystal's structure and ground state.", "Started from a learned potential's guess instead, DFT relaxes the crystal into another form, with space group Immm and 29.80 Å³ per atom, which is 5 meV per atom lower, and which the energy above the hull doesn't count."]}, "run_times": {"this_property": ["r²SCAN single point with electric field gradients, 2 runs (18 atoms): 14 s (192 k-points) and 20 s (7×7×7 k-mesh) on 16 vCPUs (AMD EPYC).", "r²SCAN single point (18 atoms, 192 k-points): 50 s on 16 vCPUs (Intel Xeon).", "Together these used 22 vCPU-minutes."]}}